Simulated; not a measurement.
{"formula": "WO3", "space_group": "Pbcm", "property": "refractive index and optical absorption", "method": {"name": "r²SCAN by independent particles, moved to HSE06's gap, without excitons, local fields, phonons or spin–orbit coupling", "program": "dft", "known_error": "In our tests on 54 crystals with direct gaps over 1.2 eV, it missed the refractive index measured below the gap by 3% on average, while Abbe numbers were about a quarter too high, and absorption near the edge was often only half the measured."}, "notes": ["If p, d or f levels of W form a band edge, spin–orbit coupling mixes them, which can brighten a weak or forbidden transition, though not one that parity forbids, and can shrink the spread between polarisations.", "The onsets share the error of HSE06's gap. In our tests on 25 oxides of early transition metals to which it gave 2 to 4 eV, HSE06 missed the measured gap, mostly an edge of absorption, by 0.4 eV on average, and was usually too wide.", "The remaining notes are on the crystal's structure and ground state.", "The gap in r²SCAN is typically 20 to 30% too narrow, by our tests."], "caution": "Some of these results are doubtful; see the notes after them.", "structure": {"cell": {"a": 3.907, "b": 7.673, "c": 7.45}, "sites": [["W", "4d", 0.0608, 0.0298, 0.25], ["O", "4a", 0, 0, 0], ["O", "4d", 0.0076, 0.2598, 0.25], ["O", "4d", 0.4906, 0.5132, 0.25]], "relaxed_in": "r²SCAN", "starting_structure": "a calculated one from the Materials Project"}, "values": {"refractive_index_at_long_wavelengths": 2.24, "electronic_permittivity": 5.03, "refractive_index_at_589_nm": 2.35, "refractive_index_at_589_nm_by_polarisation": {"along a": 2.28, "along b": 2.32, "along c": 2.45}, "birefringence_at_long_wavelengths": 0.113, "birefringence_at_589_nm": 0.162, "abbe_number": null, "onset_of_direct_absorption_at_1_per_μm_eV": 3.63, "onset_above_band_gap_eV": 1.05, "onset_of_direct_absorption_at_10_per_μm_eV": 3.9, "direct_absorption_at_589_nm_per_μm": 0, "efficiency_of_an_ideal_solar_cell_0.5_μm_thick_by_direct_absorption_percent": 1.9}, "measured": ["Measured on WO3 (P21/c): electronic permittivity 5 (300 K).", "Measured on WO3 (P21/c): refractive index 2.5 (single crystal, 298 K, mean of principal indices, modified Chaulnes method).", "Measured on WO3 (P21/c): refractive index 2.3.", "Measured on WO3 (P21/c): size of the birefringence 0.42 (single crystal, 298 K, maximum birefringence, modified Chaulnes method)."], "ground_state": {"method": "r²SCAN", "program": "dft", "energy_above_hull_meV_per_atom": 0, "magnetic_order": "none"}, "notes_on_the_results": {"notes": ["Every transition is moved up by 0.87 eV, which makes the least direct gap 2.59 eV, as in HSE06. That is also its band gap, to within 0.02 eV.", "The transition across r²SCAN's least direct gap, at Γ, is forbidden or nearly so: its Kane energy 2|p|²/m is under 0.01 eV. The first transition at that point whose mean Kane energy is 1 eV or more lies 1.09 eV higher.", "Direct absorption that is under 1 per μm, but can still matter in a thick piece, begins at the least direct gap of 2.59 eV.", "Some polarisation reaches 1 per μm at 3.37 eV, and at 4.10 eV all of them do, a spread of 0.73 eV. By axis, it is first reached at 4.10 eV along a, 3.83 eV along b and 3.37 eV along c.", "Up to 10 eV, the mean ε₂, smoothed, has peaks of 8.0 at 6.5 eV and 2.9 at 8.7 eV.", "The mean index rises by 0.0894 from 656 to 486 nm, for an Abbe number of 15.1, which doesn't count, since the crystal absorbs at or near those wavelengths.", "Sunlight (AM1.5G) offers 5.3 mA/cm² above the band gap of 2.58 eV, of which a film 500 nm thick on a mirror, with no reflection at its front, absorbs 0.9. With only the radiative loss of a perfect absorber with that gap, a film's efficiency would be 1.9%.", "Spin–orbit coupling, which is left out, narrows the least direct gap by 0.10 eV, and may move the onsets by as much."]}, "run_times": {"this_property": ["HSE06 single point with band energies (16 atoms, 54 k-points, bands at 4 k-points): 18 s on 16 vCPUs (AMD EPYC).", "r²SCAN single point with independent-particle optics, 2 runs (16 atoms, 72 k-points): 15 s (1 k-point for the optics, 44 empty bands) and 3.4 min (69 empty bands) on 4 vCPUs (AMD EPYC).", "Together these used 20 vCPU-minutes."]}}